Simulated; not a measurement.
{"formula": "SnAs3", "space_group": "R-3m", "property": "Mössbauer parameters", "of": {"nucleus": "119Sn"}, "method": {"name": "r²SCAN", "program": "dft", "known_error": "In our tests its isomer shifts missed 27 measured ones by 0.12 mm/s on average, and its splittings were typically a quarter off, and too large for tin(II)."}, "notes": ["The parameters are for atoms at rest. Velocities are for the γ ray of 23.87 keV. The splitting has the sign of eQVzz, for the excited level's tabulated quadrupole moment Q of −132 mb (Stone, IAEA, INDC(NDS)-0833, 2021).", "The isomer shift is against CaSnO₃ or SnO₂, from the density at the nucleus by a straight line that is fitted to the measured shifts of 27 sites. How well it ranks similar crystals hasn't been tested.", "Spin–orbit coupling is left out, which can move the gradients at and beside Sn. In our tests it moved some heavy elements' by next to nothing, and Bi's in Bi₂Se₃ by over half."], "structure": {"cell": {"a": 7.815, "c": 11.076}, "sites": [["Sn", "6c", 0, 0, 0.2415], ["As", "18h", 0.1579, 0.8421, 0.5548]], "relaxed_in": "r²SCAN", "starting_structure": "a calculated one, made by putting other elements into a structure from the Materials Project or the Crystallography Open Database and relaxing it with the learned potential PET-OMat"}, "values": {"sites": {"Sn": {"isomer_shift_mm_per_s": 2.64, "quadrupole_splitting_mm_per_s": -0.1, "Vzz_1e21_V_per_m2": 1.2, "asymmetry": 0, "Vzz_axis": "along c"}}}, "ground_state": {"method": "r²SCAN", "program": "dft", "energy_above_hull_meV_per_atom": 0, "magnetic_order": "none"}, "notes_on_the_results": {"notes": ["At Sn, a coarser mesh of k-points changes the quadrupole splitting by 0.01 mm/s.", "By Löwdin's projections, Sn's valence shell holds 1.61 s and 2.15 p electrons, of which the p orbital along the axis of Vzz holds 0.73 electrons, and the two across it 0.71 each on average. These counts move charge from anions to cations, so they compare only between sites with like neighbours, and to about 0.03 electron. In our tests an imbalance of under 0.2 electron followed the gradient poorly. In a few test crystals an s electron was worth about +3.6 mm/s of shift, and a p electron −0.4."]}, "run_times": {"this_property": ["r²SCAN single point with electric field gradients (8 atoms, 2,592 k-points): 15 s on 16 vCPUs (AMD EPYC).", "r²SCAN single point with electric field gradients (8 atoms, 896 k-points): 31 s on 4 vCPUs (AMD EPYC).", "r²SCAN single point (8 atoms, 500 k-points): 17 s on 4 vCPUs (AMD EPYC).", "Together these used 7.2 vCPU-minutes."]}}